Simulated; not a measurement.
{"material": "amorphous SiO₂/largely crystalline HfO₂ with an oxide layer of 75% Sr and 25% In", "family": "dipole layers between amorphous silica and largely crystalline hafnia", "design": {"dopant": "Sr", "codopant": "In", "share": 25}, "added_cations_1e14_per_cm2": {"In": 1.81, "Sr": 5.44}, "method": "Learned potentials made this structure. NEP89 quenched the two films, and PET-MAD relaxed them, and then, with every mass set to 25 u, melted the middle of the stack at 5000 K, held it at 3200 K for 4.5 ps, cooled it to 1400 K in 9 ps and then to 100 K, and relaxed it. r²SCAN at 500 eV (PAW, Γ point, dipole correction) then relaxed it for up to 12 steps, towards 0.12 eV/Å. Atoms tagged 0 stayed where the potentials put them, and those tagged 2 moved as one body. The undoped stacks' and crystalline oxides' values were calculated beforehand in the DFT code, with the same PAW files. A threshold shift is the vacuum step of a blank, which is the same stack with a layer of HfO₂, less this stack's.", "check_against_measurements": "This method missed its check: for six elements, differences between mean shifts were 0.32 V off, where 0.25 was allowed and predicting no change gives 0.44. That supports a large change's direction, and not its size. The other quantities are unchecked. No measured shift was compared for In. Measured with Sr alone, in other stacks: the most negative of five caps of unknown dose (Kirsch et al., Applied Physics Letters, 2008), whose shifts were 0.25 to 0.6 V in size (Sivasubramani et al., VLSI Symposium 2007).", "limits": "There is no silicon channel, gate metal or fixed charge, and the layer was put at the interface by hand. The potentials have no explicit long-range electrostatics. PET-MAD's energies favour large dipoles more than r²SCAN's do, so it probably exaggerates differences between layers. The slab's free faces can set its gap. The melt's height is fixed by an assumed volume for each oxide, which the added thickness mostly repeats.", "note": "This is one small glass. Its step scatters from glass to glass by 0.6 to 1.2 V, depending on the layer, so only the mean of many is a prediction. A state's shares are as the DFT code divides it among the atoms, and another division would give other shares.", "zero_of_the_shifts": "The blank only adds HfO₂ to HfO₂, which should shift nothing, yet its vacuum step lies 0.26 ± 0.05 V from that of the stack with no layer, for an unknown cause. So the zero of these shifts is unsure by about that much, and those from the blank were mostly more negative than the measured ones.", "threshold_shift_of_all_cells_V": {"mean": -1.067, "standard_error": 0.08, "cells": 127, "mean_from_the_stack_with_no_layer": -0.805}, "r2SCAN": {"vacuum_step_hafnia_less_silica_eV": -0.716, "slab_gap_eV": 3.528, "highest_filled_state_shares": {"O": 0.95, "Si": 0.0, "Hf": 0.04, "Sr": 0.0, "In": 0.0}, "lowest_empty_state_shares": {"O": 0.59, "Si": 0.02, "Hf": 0.1, "Sr": 0.07, "In": 0.21}, "threshold_shift_V": -0.168, "largest_force_left_eV_per_angstrom": 0.216, "dopants": {"In": {"effective_coordination_number": 4.36, "oxygen_bond_angstrom": 2.109, "share_of_its_oxygens_on_Si": 0.0, "share_of_its_oxygens_on_Hf": 0.88}, "Sr": {"effective_coordination_number": 4.9, "oxygen_bond_angstrom": 2.525, "share_of_its_oxygens_on_Si": 0.3, "share_of_its_oxygens_on_Hf": 0.65}}, "Si_O_Si_bridges": 47, "oxygens_on_one_Si": 3, "O_O_bonds": 0}, "structure_from_the_learned_potentials": {"cell_angstrom": [10.5, 10.5, 29.0], "elements": "O Si O O O O Si O O O Si O O Si O O Si Si Si O O Si O O O Si Si O Si O O O Si O O Si Si O O Si O Si O Si O O O O Si Si O O Si O O Si O O Si O O O O O O O Si O O O Si O O O Hf O O O O O Hf O O Hf O O Hf O O O Hf O O O Hf O O O Hf O Hf O O O O O O O O O O O Hf O O Hf Hf Hf O O Hf O O Hf Hf Hf Hf Hf Hf Hf O O O Hf Hf Hf O O O O O O Hf O O Sr O O O Sr O O O O In O Sr Sr Sr In Sr", "tags": "01001000101100110111010010110011010010011000100000010010000101110110111111221222111211221221211221211122211212222211212222212122211111112111121211111111111111111", "positions_angstrom": [[7.891, 5.193, 6.373], [9.345, 1.652, 10.478], [6.822, 0.282, 8.103], [1.609, 0.13, 8.053], [1.866, 1.575, 10.325], [0.536, 1.276, 5.932], [8.693, 3.921, 7.037], [8.406, 7.182, 8.074], [5.547, 5.628, 9.488], [0.491, 7.145, 7.967], [9.278, 4.585, 10.168], [7.776, 1.65, 9.949], [2.058, 3.404, 5.423], [9.74, 7.282, 9.013], [9.341, 6.28, 10.225], [6.988, 8.843, 9.97], [4.563, 2.6, 8.312], [1.845, 8.002, 12.449], [1.791, 5.136, 10.86], [7.659, 4.514, 10.791], [5.439, 8.671, 7.806], [9.668, 9.242, 11.417], [3.94, 5.146, 5.284], [1.858, 6.798, 5.694], [2.97, 5.381, 9.817], [4.308, 0.776, 5.983], [6.301, 5.366, 10.942], [4.174, 7.688, 9.979], [6.03, 9.64, 8.957], [7.02, 7.79, 5.9], [5.405, 8.983, 12.051], [2.742, 9.083, 11.537], [7.302, 1.797, 8.369], [9.891, 8.694, 9.899], [4.41, 7.724, 5.538], [0.564, 7.515, 6.37], [6.859, 8.346, 11.51], [9.622, 7.086, 5.742], [4.414, 2.258, 5.234], [3.013, 2.43, 11.106], [9.609, 0.384, 11.461], [1.221, 1.483, 8.856], [6.127, 2.892, 8.409], [3.434, 6.524, 6.02], [1.691, 6.478, 11.817], [3.928, 3.719, 7.357], [5.436, 10.142, 5.626], [4.317, 1.161, 7.575], [8.194, 6.815, 6.494], [3.628, 3.622, 5.768], [8.135, 2.38, 7.085], [0.344, 8.732, 12.434], [0.884, 2.815, 6.352], [3.536, 6.479, 7.63], [10.123, 1.41, 9.091], [1.424, 10.497, 6.432], [8.848, 4.271, 8.598], [2.868, 0.084, 5.695], [5.616, 8.594, 6.189], [9.545, 3.091, 11.135], [0.703, 9.109, 6.113], [6.667, 6.78, 11.683], [2.3, 3.81, 11.737], [4.786, 10.196, 9.898], [10.112, 3.799, 6.264], [4.094, 2.701, 9.875], [4.09, 6.296, 9.146], [1.507, 2.741, 7.868], [5.403, 4.592, 12.032], [8.248, 8.836, 12.173], [4.194, 9.014, 10.877], [3.747, 1.719, 12.312], [6.304, 4.615, 16.153], [6.726, 6.341, 19.807], [10.12, 0.656, 22.236], [8.372, 10.04, 21.949], [3.03, 3.338, 20.016], [6.62, 9.718, 23.761], [8.371, 7.317, 21.757], [8.368, 2.067, 21.75], [6.848, 4.823, 18.133], [0.043, 4.265, 15.856], [10.122, 3.015, 19.779], [4.869, 8.571, 23.338], [10.146, 6.238, 20.134], [9.822, 7.183, 15.675], [1.369, 8.573, 23.342], [1.369, 4.794, 21.952], [10.09, 0.522, 20.194], [4.869, 10.041, 21.947], [8.369, 3.318, 23.336], [6.538, 1.035, 20.103], [8.37, 4.792, 21.95], [5.133, 9.895, 17.621], [8.484, 7.287, 19.625], [3.121, 2.026, 23.706], [3.124, 7.277, 23.714], [0.238, 1.556, 15.403], [6.62, 5.906, 22.241], [3.946, 1.905, 17.758], [10.065, 5.752, 17.023], [3.215, 0.8, 20.026], [4.867, 4.793, 21.95], [6.616, 7.278, 23.709], [6.619, 2.026, 23.704], [8.114, 6.544, 17.661], [2.941, 6.079, 20.047], [4.866, 7.318, 21.754], [8.469, 9.731, 16.593], [4.867, 2.067, 21.75], [10.116, 2.024, 23.709], [1.369, 10.042, 21.949], [3.119, 0.656, 22.235], [1.366, 7.32, 21.76], [2.749, 8.755, 18.965], [1.349, 2.036, 19.668], [8.371, 8.57, 23.34], [10.308, 2.539, 16.997], [3.118, 9.719, 23.762], [1.366, 2.069, 21.752], [4.868, 3.318, 23.336], [10.121, 9.717, 23.765], [10.117, 7.275, 23.718], [1.437, 7.394, 19.568], [10.119, 5.908, 22.244], [2.816, 4.677, 18.604], [1.368, 3.32, 23.338], [6.621, 0.655, 22.234], [3.118, 5.908, 22.242], [9.562, 10.085, 18.537], [8.743, 1.392, 17.901], [3.707, 3.868, 15.173], [6.679, 3.74, 19.959], [5.031, 2.994, 16.317], [8.205, 2.454, 19.653], [4.958, 2.386, 19.584], [6.619, 4.466, 23.764], [8.766, 4.096, 17.863], [1.376, 6.086, 17.92], [0.946, 0.715, 18.045], [10.322, 8.237, 18.552], [10.119, 4.465, 23.766], [3.154, 10.468, 17.866], [3.117, 4.466, 23.766], [6.125, 7.819, 14.972], [5.273, 8.647, 19.72], [2.478, 8.04, 13.898], [2.677, 10.096, 16.044], [7.917, 9.146, 19.312], [0.575, 9.499, 15.2], [4.716, 4.43, 18.169], [5.787, 1.371, 15.356], [6.442, 2.49, 17.93], [1.467, 3.285, 17.935], [6.813, 0.535, 17.037], [0.499, 4.654, 10.078], [6.047, 2.346, 11.813], [5.071, 5.748, 14.257], [1.674, 3.133, 14.235], [7.866, 7.854, 15.917], [4.511, 9.637, 14.653]]}, "structure_after_r2SCAN": {"cell_angstrom": [10.5, 10.5, 29.0], "elements": "O Si O O O O Si O O O Si O O Si O O Si Si Si O O Si O O O Si Si O Si O O O Si O O Si Si O O Si O Si O Si O O O O Si Si O O Si O O Si O O Si O O O O O O O Si O O O Si O O O Hf O O O O O Hf O O Hf O O Hf O O O Hf O O O Hf O O O Hf O Hf O O O O O O O O O O O Hf O O Hf Hf Hf O O Hf O O Hf Hf Hf Hf Hf Hf Hf O O O Hf Hf Hf O O O O O O Hf O O Sr O O O Sr O O O O In O Sr Sr Sr In Sr", "tags": "01001000101100110111010010110011010010011000100000010010000101110110111111221222111211221221211221211122211212222211212222212122211111112111121211111111111111111", "positions_angstrom": [[7.891, 5.193, 6.373], [9.328, 1.647, 10.482], [6.822, 0.282, 8.103], [1.609, 0.13, 8.053], [1.867, 1.536, 10.325], [0.536, 1.276, 5.932], [8.693, 3.921, 7.037], [8.406, 7.182, 8.074], [5.591, 5.605, 9.415], [0.491, 7.145, 7.967], [9.287, 4.571, 10.16], [7.774, 1.663, 9.952], [2.058, 3.404, 5.423], [9.74, 7.282, 9.013], [9.416, 6.269, 10.226], [6.993, 8.859, 9.966], [4.563, 2.6, 8.312], [1.817, 7.927, 12.289], [1.81, 5.052, 10.735], [7.702, 4.541, 10.807], [5.439, 8.671, 7.806], [9.616, 9.217, 11.38], [3.94, 5.146, 5.284], [1.858, 6.798, 5.694], [3.007, 5.264, 9.721], [4.308, 0.776, 5.983], [6.3, 5.325, 10.891], [4.131, 7.602, 9.979], [6.03, 9.64, 8.957], [7.02, 7.79, 5.9], [5.332, 8.99, 11.93], [2.664, 9.09, 11.41], [7.302, 1.797, 8.369], [9.846, 8.71, 9.86], [4.41, 7.724, 5.538], [0.564, 7.515, 6.37], [6.795, 8.328, 11.491], [9.622, 7.086, 5.742], [4.414, 2.258, 5.234], [3.057, 2.368, 11.077], [9.582, 0.359, 11.464], [1.221, 1.483, 8.856], [6.127, 2.892, 8.409], [3.434, 6.524, 6.02], [1.641, 6.443, 11.598], [3.928, 3.719, 7.357], [5.436, 10.142, 5.626], [4.317, 1.161, 7.575], [8.194, 6.815, 6.494], [3.628, 3.622, 5.768], [8.135, 2.38, 7.085], [0.324, 8.683, 12.356], [0.884, 2.815, 6.352], [3.536, 6.479, 7.63], [10.123, 1.41, 9.102], [1.424, 10.497, 6.432], [8.848, 4.271, 8.598], [2.868, 0.084, 5.695], [5.616, 8.594, 6.189], [9.557, 3.074, 11.165], [0.703, 9.109, 6.113], [6.599, 6.766, 11.624], [2.333, 3.766, 11.658], [4.716, 10.157, 9.798], [10.112, 3.799, 6.264], [4.076, 2.675, 9.84], [4.117, 6.231, 9.114], [1.507, 2.741, 7.868], [5.342, 4.564, 11.926], [8.205, 8.806, 12.164], [4.128, 8.989, 10.766], [3.785, 1.6, 12.251], [5.857, 4.854, 15.544], [6.293, 6.557, 19.126], [9.693, 0.821, 21.524], [7.945, 10.205, 21.237], [2.573, 3.491, 19.299], [6.193, 9.883, 23.049], [7.944, 7.481, 21.045], [7.94, 2.231, 21.037], [6.4, 5.066, 17.511], [-0.486, 4.536, 15.283], [9.701, 3.089, 18.885], [4.442, 8.735, 22.626], [9.723, 6.392, 19.395], [9.493, 7.436, 15.055], [0.941, 8.737, 22.63], [0.941, 4.958, 21.239], [9.704, 0.664, 19.504], [4.442, 10.206, 21.234], [7.942, 3.482, 22.623], [6.101, 1.21, 19.394], [7.943, 4.956, 21.237], [4.709, 10.065, 16.82], [8.068, 7.503, 18.942], [2.693, 2.19, 22.993], [2.697, 7.441, 23.002], [-0.434, 1.828, 14.889], [6.192, 6.07, 21.528], [3.566, 2.048, 17.087], [9.645, 6.053, 16.425], [2.777, 0.934, 19.314], [4.44, 4.958, 21.238], [6.189, 7.442, 22.997], [6.191, 2.19, 22.991], [7.685, 6.764, 16.998], [2.51, 6.213, 19.33], [4.438, 7.482, 21.042], [8.108, 9.942, 15.895], [4.44, 2.232, 21.037], [9.688, 2.189, 22.996], [0.942, 10.207, 21.236], [2.692, 0.821, 21.522], [0.939, 7.484, 21.047], [2.362, 8.89, 18.214], [0.958, 2.138, 18.951], [7.944, 8.734, 22.628], [9.742, 2.875, 16.486], [2.691, 9.883, 23.05], [0.938, 2.234, 21.04], [4.441, 3.482, 22.623], [9.694, 9.881, 23.053], [9.689, 7.439, 23.005], [1.05, 7.547, 18.869], [9.692, 6.072, 21.531], [2.383, 4.814, 17.859], [0.94, 3.484, 22.625], [6.194, 0.819, 21.522], [2.691, 6.072, 21.53], [9.169, 10.261, 17.846], [8.259, 1.543, 17.278], [3.18, 4.144, 14.826], [6.216, 3.946, 19.329], [4.64, 3.223, 15.71], [7.7, 2.633, 18.975], [4.514, 2.6, 18.917], [6.191, 4.63, 23.051], [8.262, 4.304, 17.248], [1.004, 6.268, 17.213], [0.558, 0.763, 17.372], [9.897, 8.388, 17.865], [9.691, 4.63, 23.053], [2.72, 10.641, 17.158], [2.69, 4.63, 23.053], [5.742, 8.05, 14.45], [4.848, 8.817, 18.989], [2.61, 7.795, 13.643], [2.216, 10.395, 15.32], [7.495, 9.348, 18.605], [0.002, 9.931, 14.72], [4.309, 4.562, 17.559], [5.59, 1.697, 14.647], [6.031, 2.692, 17.293], [1.085, 3.386, 17.184], [6.425, 0.72, 16.394], [0.499, 4.558, 10.004], [6.116, 2.378, 12.278], [4.495, 6.075, 13.812], [1.152, 3.34, 13.878], [7.526, 8.052, 15.228], [4.158, 9.89, 14.115]]}, "run_times": ["melt and quench of 2 cells with the learned potential PET-MAD, 64 runs (161 atoms): 3,834 to 8,552 s each on 4 vCPUs (AMD EPYC).", "r²SCAN relaxation, 128 runs (161 atoms): 103 to 1,333 s each on 16 vCPUs (AMD EPYC, Intel Xeon).", "HSE06 single point, 4 runs (161 atoms): 414 to 574 s each on 16 vCPUs (AMD EPYC)."]}